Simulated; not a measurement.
{"formula": "RbYMgBr6", "space_group": "P-31c", "property": "spin–orbit splittings at the band edges", "method": {"name": "r²SCAN with spin–orbit coupling", "program": "dft", "known_error": "In our tests on 11 semiconductors with no atom heavier than tellurium, r²SCAN's split-off energies were typically 5% under the measured ones (in Carrier and Wei, arXiv:cond-mat/0403409), while its gaps are usually too narrow, and its spin splittings have had only one test against measurement (Sakano et al., arXiv:1205.3005)."}, "notes": ["The bands, and so the gap, were made self-consistent with spin–orbit coupling, with no atom moved.", "The crystal has an inversion, which with time reversal keeps every level twofold, so no band's spins are split.", "The remaining notes are on the crystal's structure and ground state.", "The gap of a halide in r²SCAN+rVV10 is typically 25 to 35% too narrow, by our tests."], "values": {"r²SCAN_gap_without_the_coupling_eV": 4.85, "r²SCAN_gap_with_the_coupling_eV": 4.71, "valence_top_at": "Γ", "conduction_bottom_at": "Γ", "valence_spin_splitting_meV": 0, "valence_spin_splitting_coefficient_α_eV_Å": 0, "conduction_spin_splitting_meV": 0, "conduction_spin_splitting_coefficient_α_eV_Å": 0}, "structure": {"cell": {"a": 7.082, "c": 14.676}, "sites": [["Rb", "2b", 0, 0, 0], ["Y", "2c", "1/3", "2/3", 0.25], ["Mg", "2d", "2/3", "1/3", 0.25], ["Br", "12i", 0.0122, 0.3785, 0.6424]], "relaxed_in": "r²SCAN+rVV10", "starting_structure": "a calculated one from the Alexandria database"}, "ground_state": {"method": "r²SCAN+rVV10", "program": "dft", "energy_above_hull_meV_per_atom": 27, "magnetic_order": "none"}, "notes_on_the_results": {"notes": ["Without the coupling, neither edge is a threefold level that lies clear of the other bands, so no split-off energy is given."]}, "run_times": {"this_property": ["r²SCAN single point, 2 runs (18 atoms): 10 s (32 k-points) and 19 s (75 k-points) on 4 vCPUs (Intel Xeon).", "r²SCAN single point with band energies (18 atoms, 32 k-points, bands at 29 k-points): 12 s on 16 vCPUs (Intel Xeon).", "r²SCAN single point with band energies (18 atoms, 32 k-points, bands at 9 k-points): 19 s on 4 vCPUs (Intel Xeon).", "r²SCAN+SOC single point with band energies (18 atoms, 32 k-points, with a search for the band edges over many further k-points): 14 s on 16 vCPUs (AMD EPYC).", "Together these used 10 vCPU-minutes."]}}